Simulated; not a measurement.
{"series": "Crystals in I-43d with 6 La and 8 X in the primitive cell: Hall coefficients", "what_changes": "the element X, and at times its site or the structure's type", "about": "These values are gathered from the members' own records, and the series may have further members that aren't given here. A pair of members is compared in the methods that have both. The methods disagree on it if two put it in opposite orders, each by more than any stated margin, and it's otherwise too close to tell if one is within that margin. Signs are counted likewise. A percentage is null where the mean size is within the margin. Agreement between methods doesn't show that they're right.", "quantities": [{"quantity": "the mean weak-field Hall coefficient at 295 K, for equal mean free paths, in 1e-10 m³/C", "methods_and_checks": ["Plane-wave PAW DFT, on perfect crystals at zero pressure, some of which may really be disordered, or stable only at another pressure or temperature. The main method is r²SCAN. Every method takes the main one's 0 K lattice. The transport is semiclassical, and the scattering isn't calculated: all states are assumed to have equal paths. The mean is a third of the Hall tensor's trace, and is negative for electrons. Our Hall coefficients missed their lab check, which was fixed beforehand for equal paths. In 15 nonmagnetic compounds at room temperature, two of them silicides and none an aluminide, the main method's differed from the measured ones by a median 59%, with one sign wrong, and 5 of 14 elements' signs were wrong too. For equal times the compounds' differed by 57%, with no sign wrong. With the phonons' own scattering they differed by 39%, with no sign wrong, in the 14 that gave a value. Most of the measurements are of films or were read off figures, and three doubtful ones were left out. Other studies of three of our worst misses, which we looked for only afterwards, differ from those used by up to tenfold and lie nearer to ours, so these figures may overstate our errors up to twofold."], "members": [{"member": "La3Se4 (I-43d)", "note": "Dispersion may matter to its structure, and was left out, so any weakly bound layers or chains may lie too far apart. In HSE06 the program warned of a possible lower state, with a gap or unpaired spins, though true metals can get that warning too. None was searched for.", "r²SCAN": -9.77, "PBEsol": -9.79, "LAK": -9.96, "HSE06": -10.6, "r²SCAN with spin–orbit coupling": -9.85}, {"member": "La3Te4 (I-43d)", "note": "Dispersion may matter to its structure, and was left out, so any weakly bound layers or chains may lie too far apart. In HSE06 the program warned of a possible lower state, with a gap or unpaired spins, though true metals can get that warning too. None was searched for.", "r²SCAN": -13.4, "PBEsol": -13.3, "LAK": -13.6, "HSE06": -14.2, "r²SCAN with spin–orbit coupling": -13.2}], "agreement": {"margin": 0.05, "all methods": {"on_each_member's_sign": {"agree": 2, "disagree": 0}, "on_each_pair's_order": {"agree": 1, "disagree": 0}}, "PBEsol against r²SCAN": {"on_each_member's_sign": {"agree": 2, "disagree": 0}, "on_each_pair's_order": {"agree": 1, "disagree": 0}, "mean_difference": 0.04, "mean_absolute_difference_as_percent_of_the_mean_size": 0.5, "mean_absolute_difference_in_changes_between_members_as_percent_of_their_mean_size": 3.3}, "LAK against r²SCAN": {"on_each_member's_sign": {"agree": 2, "disagree": 0}, "on_each_pair's_order": {"agree": 1, "disagree": 0}, "mean_difference": -0.195, "mean_absolute_difference_as_percent_of_the_mean_size": 1.7, "mean_absolute_difference_in_changes_between_members_as_percent_of_their_mean_size": 0.3}, "HSE06 against r²SCAN": {"on_each_member's_sign": {"agree": 2, "disagree": 0}, "on_each_pair's_order": {"agree": 1, "disagree": 0}, "mean_difference": -0.815, "mean_absolute_difference_as_percent_of_the_mean_size": 7.0, "mean_absolute_difference_in_changes_between_members_as_percent_of_their_mean_size": 0.8}, "r²SCAN with spin–orbit coupling against r²SCAN": {"on_each_member's_sign": {"agree": 2, "disagree": 0}, "on_each_pair's_order": {"agree": 1, "disagree": 0}, "mean_difference": 0.06, "mean_absolute_difference_as_percent_of_the_mean_size": 1.2, "mean_absolute_difference_in_changes_between_members_as_percent_of_their_mean_size": 7.7}}}, {"quantity": "the mean weak-field Hall coefficient at 295 K, for equal relaxation times, in 1e-10 m³/C", "methods_and_checks": ["Plane-wave PAW DFT, on perfect crystals at zero pressure, some of which may really be disordered, or stable only at another pressure or temperature. The main method is r²SCAN. Every method takes the main one's 0 K lattice. The transport is semiclassical, and the scattering isn't calculated: all states are assumed to have equal times. The mean is a third of the Hall tensor's trace, and is negative for electrons. Our Hall coefficients missed their lab check, which was fixed beforehand for equal paths. In 15 nonmagnetic compounds at room temperature, two of them silicides and none an aluminide, the main method's differed from the measured ones by a median 59%, with one sign wrong, and 5 of 14 elements' signs were wrong too. For equal times the compounds' differed by 57%, with no sign wrong. With the phonons' own scattering they differed by 39%, with no sign wrong, in the 14 that gave a value. Most of the measurements are of films or were read off figures, and three doubtful ones were left out. Other studies of three of our worst misses, which we looked for only afterwards, differ from those used by up to tenfold and lie nearer to ours, so these figures may overstate our errors up to twofold."], "members": [{"member": "La3Se4 (I-43d)", "note": "Dispersion may matter to its structure, and was left out, so any weakly bound layers or chains may lie too far apart. In HSE06 the program warned of a possible lower state, with a gap or unpaired spins, though true metals can get that warning too. None was searched for.", "r²SCAN": -12.6, "PBEsol": -12.6, "LAK": -12.7, "HSE06": -13.0, "r²SCAN with spin–orbit coupling": -12.2}, {"member": "La3Te4 (I-43d)", "note": "Dispersion may matter to its structure, and was left out, so any weakly bound layers or chains may lie too far apart. In HSE06 the program warned of a possible lower state, with a gap or unpaired spins, though true metals can get that warning too. None was searched for.", "r²SCAN": -15.9, "PBEsol": -15.8, "LAK": -15.9, "HSE06": -16.1, "r²SCAN with spin–orbit coupling": -15.5}], "agreement": {"margin": 0.05, "all methods": {"on_each_member's_sign": {"agree": 2, "disagree": 0}, "on_each_pair's_order": {"agree": 1, "disagree": 0}}, "PBEsol against r²SCAN": {"on_each_member's_sign": {"agree": 2, "disagree": 0}, "on_each_pair's_order": {"agree": 1, "disagree": 0}, "mean_difference": 0.05, "mean_absolute_difference_as_percent_of_the_mean_size": 0.4, "mean_absolute_difference_in_changes_between_members_as_percent_of_their_mean_size": 3.0}, "LAK against r²SCAN": {"on_each_member's_sign": {"agree": 2, "disagree": 0}, "on_each_pair's_order": {"agree": 1, "disagree": 0}, "mean_difference": -0.05, "mean_absolute_difference_as_percent_of_the_mean_size": 0.4, "mean_absolute_difference_in_changes_between_members_as_percent_of_their_mean_size": 3.0}, "HSE06 against r²SCAN": {"on_each_member's_sign": {"agree": 2, "disagree": 0}, "on_each_pair's_order": {"agree": 1, "disagree": 0}, "mean_difference": -0.3, "mean_absolute_difference_as_percent_of_the_mean_size": 2.1, "mean_absolute_difference_in_changes_between_members_as_percent_of_their_mean_size": 6.1}, "r²SCAN with spin–orbit coupling against r²SCAN": {"on_each_member's_sign": {"agree": 2, "disagree": 0}, "on_each_pair's_order": {"agree": 1, "disagree": 0}, "mean_difference": 0.4, "mean_absolute_difference_as_percent_of_the_mean_size": 2.8, "mean_absolute_difference_in_changes_between_members_as_percent_of_their_mean_size": 0.0}}}, {"quantity": "the transverse magnetoresistance at 295 K, in 10 T and for a path of 10 nm, in %", "methods_and_checks": ["Plane-wave PAW DFT, on perfect crystals at zero pressure, some of which may really be disordered, or stable only at another pressure or temperature. The main method is r²SCAN. Every method takes the main one's 0 K lattice. The transport is semiclassical, and the scattering isn't calculated: all states are assumed to have equal paths. It's a mean over three axes at right angles, and has no lab check."], "members": [{"member": "La3Se4 (I-43d)", "note": "Dispersion may matter to its structure, and was left out, so any weakly bound layers or chains may lie too far apart. In HSE06 the program warned of a possible lower state, with a gap or unpaired spins, though true metals can get that warning too. None was searched for.", "r²SCAN": 0.71, "PBEsol": 0.9, "LAK": 0.62, "HSE06": 0.72, "r²SCAN with spin–orbit coupling": 0.75}, {"member": "La3Te4 (I-43d)", "note": "Dispersion may matter to its structure, and was left out, so any weakly bound layers or chains may lie too far apart. In HSE06 the program warned of a possible lower state, with a gap or unpaired spins, though true metals can get that warning too. None was searched for.", "r²SCAN": 0.7, "PBEsol": 0.89, "LAK": 0.6, "HSE06": 0.57, "r²SCAN with spin–orbit coupling": 0.71}], "agreement": {"margin": 0.01, "all methods": {"on_each_member's_sign": {"agree": 2, "disagree": 0}, "on_each_pair's_order": {"agree": 0, "disagree": 0, "too_close_to_tell": 1}}, "PBEsol against r²SCAN": {"on_each_member's_sign": {"agree": 2, "disagree": 0}, "on_each_pair's_order": {"agree": 0, "disagree": 0, "too_close_to_tell": 1}, "mean_difference": 0.19, "mean_absolute_difference_as_percent_of_the_mean_size": 27.0, "mean_absolute_difference_in_changes_between_members_as_percent_of_their_mean_size": 0.0}, "LAK against r²SCAN": {"on_each_member's_sign": {"agree": 2, "disagree": 0}, "on_each_pair's_order": {"agree": 0, "disagree": 0, "too_close_to_tell": 1}, "mean_difference": -0.095, "mean_absolute_difference_as_percent_of_the_mean_size": 13.5, "mean_absolute_difference_in_changes_between_members_as_percent_of_their_mean_size": 100.0}, "HSE06 against r²SCAN": {"on_each_member's_sign": {"agree": 2, "disagree": 0}, "on_each_pair's_order": {"agree": 0, "disagree": 0, "too_close_to_tell": 1}, "mean_difference": -0.06, "mean_absolute_difference_as_percent_of_the_mean_size": 9.9, "mean_absolute_difference_in_changes_between_members_as_percent_of_their_mean_size": 1400.0}, "r²SCAN with spin–orbit coupling against r²SCAN": {"on_each_member's_sign": {"agree": 2, "disagree": 0}, "on_each_pair's_order": {"agree": 0, "disagree": 0, "too_close_to_tell": 1}, "mean_difference": 0.025, "mean_absolute_difference_as_percent_of_the_mean_size": 3.5, "mean_absolute_difference_in_changes_between_members_as_percent_of_their_mean_size": 300.0}}}]}